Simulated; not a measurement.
{"formula": "Ti4Ni4Si7", "space_group": "I4/mmm", "property": "electric field gradients and quadrupole couplings", "method": {"name": "r²SCAN", "program": "our DFT code", "known_error": "In our tests on 74 crystals, 83 quadrupole couplings of various elements lay typically 10% from the measured ones, and within 25% four times in five, though small ones can be far off."}, "notes": ["The gradients are for atoms at rest. Vzz is the tensor's principal value of largest size. A coupling is the size of eQVzz/h, for the isotope's tabulated quadrupole moment Q (Stone, IAEA, INDC(NDS)-0833, 2021). A site's number counts its element's sites in the structure's order.", "The gradient at Ni is less sure than the known error says. In our repeats of gradients over 0.3 × 10²¹ V/m² that passed our other checks, our DFT code's and VASP's sizes differed by over a quarter at 17 of 48 sites of Ni and 12 of 44 of Ir, against 4% of all others."], "caution": "Some of these results are doubtful; see the notes after them.", "values": {"sites": {"Ti1": {"Vzz_1e21_V_per_m2": 2.57, "asymmetry": 0.61, "Vzz_axis": "at right angles to c (towards a neighbouring Si)", "isotope": "49Ti", "quadrupole_coupling_size_MHz": 15.3, "highest_NQR_line_MHz": 3.16}, "Ti2": {"Vzz_1e21_V_per_m2": 3.42, "asymmetry": 0.09, "Vzz_axis": "at right angles to c (towards a neighbouring Si)", "isotope": "49Ti", "quadrupole_coupling_size_MHz": 20.4, "highest_NQR_line_MHz": 4.37}, "Ni": {"Vzz_1e21_V_per_m2": -2.51, "asymmetry": 0.37, "isotope": "61Ni", "quadrupole_coupling_size_MHz": 9.82, "highest_NQR_line_MHz": 5.02}, "Si1": {"Vzz_1e21_V_per_m2": 3.31, "asymmetry": 0.0}, "Si2": {"Vzz_1e21_V_per_m2": -2.23, "asymmetry": 0.82}, "Si3": {"Vzz_1e21_V_per_m2": 4.21, "asymmetry": 0.28}, "Si4": {"Vzz_1e21_V_per_m2": -2.76, "asymmetry": 0.33}}}, "structure": {"cell": {"a": 12.498, "c": 4.915}, "sites": [["Ti", "8h", 0.3654, 0.3654, 0], ["Ti", "8i", 0.1904, 0, 0], ["Ni", "16k", 0.1486, 0.6486, 0.25], ["Si", "4e", 0, 0, 0.2509], ["Si", "8h", 0.2052, 0.2052, 0], ["Si", "8i", 0.4066, 0, 0], ["Si", "8j", 0.2101, 0.5, 0]], "relaxed_in": "r²SCAN", "starting_structure": "a calculated one from the Materials Project"}, "ground_state": {"method": "r²SCAN", "program": "our DFT code", "energy_above_hull_meV_per_atom": 0, "magnetic_order": "none"}, "notes_on_the_results": {"notes": ["At Ni, Si1, Si2, Si3 and Si4, a coarser mesh of k-points may change the gradient by up to a quarter, or by 0.04 × 10²¹ V/m² where it is small.", "Where the asymmetry is near 1, Vzz's sign and axis say little."]}, "run_times": {"this_property": ["Our DFT code, r²SCAN single point with electric field gradients, 2 runs (30 atoms): 12 s (160 k-points) and 21 s (375 k-points) on 16 vCPUs (AMD EPYC)."]}}